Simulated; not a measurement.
{"formula": "PbSe", "space_group": "Cmcm", "property": "electronic permittivity and Born charges", "method": {"name": "HSE06 perturbation theory, with the ions held, on the structure from r²SCAN+rVV10", "program": "dft", "known_error": "In our tests of HSE06 on 19 crystals without moments, the electronic permittivity was typically 2% from the measured one, and at worst 35% too low."}, "notes": ["The indices and the reflectance, at normal incidence, hold well below the gap and above the vibrations, and the polarisability is by Clausius and Mossotti's relation. A single permittivity is a mean over directions, and the single index and the reflectance follow from the mean electronic permittivity. The principal indices are listed lowest first, and the birefringence is their spread.", "Tensors have x along a and y in the plane of a and b, and a Born tensor is that of the atom at its site's listed position, with a row for each direction of the field.", "The structure's stability wasn't tested in HSE06.", "The values leave out spin–orbit coupling.", "The remaining notes are on the crystal's structure and ground state.", "A real form can lie above another if it is made at high pressure or temperature. DFT can also misrank two forms, as r²SCAN puts rutile above anatase, and hcp Co above bcc.", "Without spin–orbit coupling, the gap in r²SCAN+rVV10 of a compound of Pb, Bi or Po can be far wider than the real one, as it is in PbTe and Bi₂Te₃.", "With spin–orbit coupling a gap in r²SCAN+rVV10 is usually too narrow, so it needn't be nearer the real one than the gap without."], "caution": "Some of these results are doubtful; see the notes after them.", "values": {"electronic_permittivity": 14.6, "refractive_index": 3.82, "principal_refractive_indices": [3.276, 4.003, 4.13], "birefringence": 0.854, "reflectance_below_the_gap": 0.342, "electronic_polarisability_Å3_per_formula_unit": 11.1, "electronic_permittivity_tensor": [[16.0, 0, 0], [0, 10.7, 0], [0, 0, 17.1]], "born_charges_e": [{"site": "Pb", "mean": 4.28, "tensor": [[4.8, 0, 0], [0, 2.95, 0], [0, 0, 5.09]]}, {"site": "Se", "mean": -4.28, "tensor": [[-4.8, 0, 0], [0, -2.95, 0], [0, 0, -5.09]]}]}, "measured": ["Measured on PbSe (Fm-3m): electronic permittivity 22.9.", "Measured on PbSe (rocksalt, Fm-3m): electronic permittivity 23 (300 K).", "Measured on PbSe (Fm-3m): refractive index 4.59 (at 3000 nm, 298 K, reflection coefficient).", "Measured on PbSe (Fm-3m): refractive index 4.59 (298 K, wavelengths above 3 um).", "Measured on PbSe (Fm-3m): refractive index 4.69 (long-wavelength limit, n infinity)."], "structure": {"cell": {"a": 4.276, "b": 11.997, "c": 4.432}, "sites": [["Pb", "4c", 0, 0.1284, 0.25], ["Se", "4c", 0, 0.3624, 0.25]], "relaxed_in": "r²SCAN+rVV10", "starting_structure": "a calculated one from the Materials Project"}, "ground_state": {"method": "r²SCAN+rVV10", "program": "dft", "energy_above_hull_meV_per_atom": 35, "magnetic_order": "none"}, "notes_on_the_results": {"notes": ["Light that passes straight through the layers has indices of 4.003 and 4.130, which differ by 0.127.", "Where the gap without exact exchange is narrow or closed, as it is here, HSE06's electronic permittivity can be far off. In our test on PbS, as HSE06 relaxed it, it was 24% too low.", "The remaining notes are on the crystal's structure and ground state.", "The crystal lies 35 meV per atom above another structure of this formula, a measured one (COD 9011360) in space group Fm-3m."]}, "run_times": {"this_property": ["HSE06 single point (4 atoms, 72 k-points): 14 s on 16 vCPUs (AMD EPYC).", "HSE06 DFPT permittivity and Born charges with their ground state (4 atoms, 72 k-points, 1,120-point k-mesh for the field's response in a reduced basis, 3×3×3 k-mesh for the exact exchange in that response): 30 min on 32 vCPUs (AMD EPYC).", "Together these used 16 vCPU-hours."]}}